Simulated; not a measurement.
{"formula": "Ta3Cr8In", "space_group": "P3m1", "property": "electric field gradients and quadrupole couplings", "method": {"name": "r²SCAN", "program": "dft", "known_error": "In our tests on 74 crystals, 83 quadrupole couplings of various elements lay typically 10% from the measured ones, and within 25% four times in five, though small ones can be far off."}, "notes": ["The gradients are for atoms at rest. Vzz is the tensor's principal value of largest size. A coupling is the size of eQVzz/h, for the isotope's tabulated quadrupole moment Q (Stone, IAEA, INDC(NDS)-0833, 2021). A site's number counts its element's sites in the structure's order.", "Spin–orbit coupling is left out, which can move the gradients at and beside Ta and In. In our tests it moved some heavy elements' by next to nothing, and Bi's in Bi₂Se₃ by over half.", "The remaining notes are on the crystal's structure and ground state.", "r²SCAN puts the magnetic metals Cr, Fe and Co too low in energy beside many of their compounds, so one that has been made can seem unstable, most of all where that element is among its competing phases."], "values": {"sites": {"Ta1": {"Vzz_1e21_V_per_m2": -4.04, "asymmetry": 0.0, "isotope": "181Ta", "quadrupole_coupling_size_MHz": 310, "highest_NQR_line_MHz": 66.3}, "Ta2": {"Vzz_1e21_V_per_m2": 1.24, "asymmetry": 0.0, "isotope": "181Ta", "quadrupole_coupling_size_MHz": 94.9, "highest_NQR_line_MHz": 20.3}, "Ta3": {"Vzz_1e21_V_per_m2": 11.3, "asymmetry": 0.0, "isotope": "181Ta", "quadrupole_coupling_size_MHz": 863, "highest_NQR_line_MHz": 185}, "Cr1": {"Vzz_1e21_V_per_m2": -4.55, "asymmetry": 0.0, "isotope": "53Cr", "quadrupole_coupling_size_MHz": 16.5, "highest_NQR_line_MHz": 8.26}, "Cr2": {"Vzz_1e21_V_per_m2": -5.74, "asymmetry": 0.0, "isotope": "53Cr", "quadrupole_coupling_size_MHz": 20.8, "highest_NQR_line_MHz": 10.4}, "Cr3": {"Vzz_1e21_V_per_m2": -2.55, "asymmetry": 0.74, "isotope": "53Cr", "quadrupole_coupling_size_MHz": 9.23, "highest_NQR_line_MHz": 5.02}, "Cr4": {"Vzz_1e21_V_per_m2": 3.65, "asymmetry": 0.63, "isotope": "53Cr", "quadrupole_coupling_size_MHz": 13.2, "highest_NQR_line_MHz": 7.03}, "In": {"Vzz_1e21_V_per_m2": 1.2, "asymmetry": 0.0, "Vzz_axis": "along c (towards a neighbouring Ta)", "isotope": "115In", "quadrupole_coupling_size_MHz": 22.3, "highest_NQR_line_MHz": 3.72}}}, "structure": {"cell": {"a": 4.874, "c": 8.023}, "sites": [["Ta", "1a", 0, 0, 0], ["Ta", "1a", 0, 0, 0.3756], ["Ta", "1b", "1/3", "2/3", 0.4955], ["Cr", "1c", "2/3", "1/3", 0.4378], ["Cr", "1c", "2/3", "1/3", 0.9391], ["Cr", "3d", 0.4969, 0.5031, 0.1893], ["Cr", "3d", 0.8358, 0.1642, 0.6842], ["In", "1b", "1/3", "2/3", 0.8728]], "relaxed_in": "r²SCAN", "starting_structure": "a guess, made by putting other elements into a known structure and scaling its cell"}, "ground_state": {"method": "r²SCAN", "program": "dft", "energy_above_hull_meV_per_atom": 163, "magnetic_order": "none"}, "notes_on_the_results": {"notes": ["By Löwdin's projections, In's p orbital along the axis of Vzz holds 0.87 electrons, and the two across it 0.88 each on average. These counts move charge from anions to cations, so they compare only between sites with like neighbours, and to about 0.03 electron. In our tests an imbalance of under 0.2 electron followed the gradient poorly.", "At Ta1, Ta2, Ta3, Cr1, Cr2, Cr3 and Cr4, a coarser mesh of k-points may change the gradient by up to a quarter, or by 0.04 × 10²¹ V/m² where it is small."]}, "run_times": {"this_property": ["r²SCAN single point with electric field gradients (12 atoms, 1,352 k-points): 28 s on 16 vCPUs (AMD EPYC).", "r²SCAN single point with electric field gradients (12 atoms, 600 k-points): 46 s on 4 vCPUs (AMD EPYC).", "r²SCAN single point (12 atoms, 600 k-points): 59 s on 4 vCPUs (AMD EPYC).", "Together these used 14 vCPU-minutes."]}}